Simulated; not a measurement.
{"fragment": "Al(CH3)Cp", "formula": "AlC6H8", "abbreviations": {"Cp": "cyclopentadienyl, C5H5"}, "face": "η₂-CuAl(001)", "about": "Part of a network of reactions for the thermal atomic layer deposition of CuAl on itself. The slab was cut from the crystal at rev-vdW-DF2's lattice (a = 12.064, b = 4.085, c = 6.914 Å), and is 11.3 Å thick, with its lowest 70% of atoms held and Al and Cu outermost. That cell is monoclinic, with β = 124.9°. In rev-vdW-DF2 it had the lowest surface energy of 43 endings of 6 low-index faces that aren't polar, each in its smallest cell, at chemical potentials midway between those of the film's equilibria with its two neighbouring solids. In rev-vdW-DF2's tests of this slab with Cl, CO and an adatom, a finer k-mesh than the energies' moved an energy of adsorption by up to 0.02 eV (1.6%), a wider cell (where the site was the same) by 0.01 eV (1.1%), and more held layers by 0.05 eV (3.6%), where the percentages are of those energies' mean size. The film is taken to be this form of the crystal, though it may grow in another, or be amorphous.", "method": "Plane-wave PAW DFT. rev-vdW-DF2 made the structures and vibrations, from starts that learned potentials proposed, and r²SCAN+rVV10, optB88-vdW and RPBE are single points on those structures. optB88-vdW is close kin to rev-vdW-DF2, so their agreement shows little, and RPBE has no dispersion, so it binds large fragments too weakly. A star marks what is adsorbed. Each fragment is alone in its cell on a clean face, where a film that grows is crowded and rough. Energies are electronic, with no zero-point energy unless they say so. The slab is Al60Cu55, with its lowest 80 atoms held, in a cell of 1.23 nm² by 30 Å, with a dipole correction. Its k-mesh is 2×2 shifted for structures and 3×3 shifted for energies, which are extrapolated from a Gaussian smearing of 0.2 eV. Each energy had a search for lower electronic states. rev-vdW-DF2's also tested for a magnet, and the other methods have spin only where it found one. Free molecules and solids were relaxed in rev-vdW-DF2 too, in cells and meshes of their own, and each method has one cutoff for them and the slab. Atoms count as bonded within 1.22 times the sum of their covalent radii plus 0.1 Å, and hollows of different stacking aren't told apart. Wavenumbers are with the slab held still, so by the reduced mass the stretch of a bond to one of its atoms is too low, by up to about half where that atom is much the lighter.", "search": "The learned potential PET-MAD relaxed 112 starts, which were made by docking it at random sites. It then tried 96 changes to the lowest. Another learned potential relaxed 144 more starts. DFT relaxed 5 of the proposed structures.", "known_errors": ["Against 9 binding energies of H, O and small molecules on Ru, Rh and Ir, derived from measurements, the mean absolute error was 0.33 eV (29% of the mean size) in rev-vdW-DF2, 0.49 (43%) in r²SCAN+rVV10, 0.33 (29%) in optB88-vdW and 0.29 (25%) in RPBE. In rev-vdW-DF2, all of them were too strong. RPBE's error is mostly that of NH₃ and two alkanes, which it binds too weakly or not at all. In rev-vdW-DF2, 7 differences between them of over 0.2 eV (0.61 on average) were 25% off, and 100% had the right sign. So rev-vdW-DF2 missed our pass mark (0.2 eV and 25%, with differences under 50% off and 85% right in sign). Trends between faces are barely tested. No measured case had a halogen, a precursor or a large ligand, or was on Mo or a compound.", "In all 26 whole reactions that were checked against tabulated enthalpies (of metal halides, carbonyls and RuO₄), all four methods put the way from the gaseous precursor to the film too far uphill, by a mean 1.6 to 1.9 eV a molecule (47% to 57% of the mean size). Their spread doesn't show this error, and how it's shared among the steps is unknown.", "A random 75 early fragments were searched again, about three times as hard and from another seed. In rev-vdW-DF2 that found a state over 0.1 eV lower (3% of a mean formation energy) in 6 of them, by at most 0.8 eV. The larger ones among them had had about 50 to 65 starts on PET-MAD, where later ones have 112."], "first_starts_that_became_something_else_on_PET-MAD": {"Al(Cp)* + CH3*": 10}, "formation_energy_eV": {"reaction": "Al(solid) + 6 CH4(g) → Al(CH3)(Cp)* + 8 H2(g)", "rev-vdW-DF2": 5.41, "r²SCAN+rVV10": 6.34, "optB88-vdW": 5.12, "RPBE": 7.24, "range": "2.12 eV, 35% of their mean size (1.22 eV without RPBE)", "signs": "agree"}, "in_rev-vdW-DF2": {"bonded": "Al to 2 Al and 1 Cu; C to 1 Al (×3)", "bonds_to_the_slab_Å": {"Al1–Cu(s)": [2.38], "Al1–Al(s)": [2.78, 2.78], "C10–Al(s)": [2.09], "C12–Al(s)": [2.03], "C14–Al(s)": [2.09]}, "own_bonds_Å": {"Al1–C2": 1.98, "Al1–C6": 2.46, "Al1–C8": 2.46, "C6–C8": 1.38, "C8–C10": 1.49, "C10–C12": 1.56, "C6–C14": 1.49, "C12–C14": 1.56}, "bader_charge_e": -1.22, "bader_charges_e": {"Al1": 1.49, "C2": -0.71, "C6": -0.21, "C8": -0.21, "C10": -0.53, "C12": -0.58, "C14": -0.53}, "work_function_eV": {"clean": 4.09, "with_it": 3.91}, "d_band_centre_of_the_bonded_atoms_when_clean_eV": -3.45, "largest_move_of_a_slab_atom_Å": 0.53, "poses_and_their_eV_above_it_on_the_structures_mesh": [["Al to 2 Al and 1 Cu; C to 1 Al (×3)", 0.0], ["Al to 2 Al and 1 Cu; C to 1 Al (×3)", 0.03], ["Al to 1 Al and 1 Cu; C to 1 Al", 0.09], ["Al to 2 Al and 1 Cu; C to 1 Al", 0.11], ["Al to 3 Al and 2 Cu; C to 1 Al (×3)", 0.22]], "structure_Å": "Al1 0.00 0.00 1.88; C2 0.67 1.12 3.36; H3 1.40 0.58 3.99; H4 -0.15 1.47 4.01; H5 1.18 2.02 2.96; C6 -0.48 -2.17 2.94; H7 0.39 -1.93 3.56; C8 -1.67 -1.47 2.94; H9 -1.88 -0.60 3.56; C10 -2.69 -2.14 2.10; H11 -3.69 -2.13 2.56; C12 -2.12 -3.59 1.92; H13 -2.48 -4.20 2.78; C14 -0.57 -3.39 2.10; H15 -0.08 -4.26 2.56; Cu(s) -0.46 -0.78 -0.31; Al(s) -1.53 1.43 0.06; Al(s) 2.00 -0.65 0.06; Al(s) -2.93 -1.19 0.26; Al(s) -2.71 -4.59 0.26; Al(s) 0.38 -3.14 0.26"}, "run_times": ["a search for a fragment's poses with the learned potential PET-MAD (130 atoms): 1,612 s on 16 vCPUs (AMD EPYC).", "relaxations with a learned potential, and not DFT (130 atoms): 27 s on one shared H100.", "rev-vdW-DF2 relaxation of a slab, 6 runs (115 to 130 atoms): 109 to 804 s each on 16 vCPUs (AMD EPYC, Intel Xeon).", "rev-vdW-DF2 single point on a slab, with a search for lower electronic states, 4 runs (115 to 130 atoms): 36 to 787 s each on 16 vCPUs (AMD EPYC, Intel Xeon).", "r²SCAN+rVV10 single point on a slab, with a search for lower electronic states, 2 runs (115 to 130 atoms): 228 to 322 s each on 16 vCPUs (AMD EPYC).", "optB88-vdW single point on a slab, with a search for lower electronic states, 2 runs (115 to 130 atoms): 135 to 195 s each on 16 vCPUs (Intel Xeon).", "RPBE single point on a slab, with a search for lower electronic states, 2 runs (115 to 130 atoms): 85 to 124 s each on 16 vCPUs (AMD EPYC).", "rev-vdW-DF2 force constants of an adsorbate by finite differences in the DFT code, 3 runs (130 atoms): 707 to 1,445 s each on 16 vCPUs (AMD EPYC, Intel Xeon)."]}